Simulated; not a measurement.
{"formula": "BaBi2Mo4O16", "space_group": "C2/c", "property": "spin–orbit splittings at the band edges", "method": {"name": "r²SCAN with spin–orbit coupling", "program": "dft", "known_error": "In our tests on 11 semiconductors with no atom heavier than tellurium, r²SCAN's split-off energies were typically 5% under the measured ones (in Carrier and Wei, arXiv:cond-mat/0403409), while its gaps are usually too narrow, and its spin splittings have had only one test against measurement (Sakano et al., arXiv:1205.3005)."}, "notes": ["The bands, and so the gap, were made self-consistent with spin–orbit coupling, with no atom moved.", "The crystal has an inversion, which with time reversal keeps every level twofold, so no band's spins are split.", "Coordinates of k are in the reciprocal axes of the conventional cell.", "The remaining notes are on the crystal's structure and ground state.", "With spin–orbit coupling a gap in r²SCAN is usually too narrow, so it needn't be nearer the real one than the gap without."], "caution": "The crystal's structure or ground state is in some doubt; see the notes after the results.", "structure": {"cell": {"a": 5.324, "b": 12.87, "c": 19.54, "beta": 91.58}, "sites": [["Ba", "4e", 0, 0.0291, 0.25], ["Bi", "8f", 0.0023, 0.1489, 0.4615], ["Mo", "8f", 0.003, 0.2609, 0.8483], ["Mo", "8f", 0.0185, 0.4415, 0.0915], ["O", "8f", 0.1173, 0.4178, 0.3317], ["O", "8f", 0.1197, 0.1419, 0.8232], ["O", "8f", 0.1501, 0.3279, 0.049], ["O", "8f", 0.1645, 0.246, 0.5715], ["O", "8f", 0.2082, 0.307, 0.713], ["O", "8f", 0.2366, 0.149, 0.1368], ["O", "8f", 0.2351, 0.4856, 0.4641], ["O", "8f", 0.2455, 0.4578, 0.6063]], "relaxed_in": "r²SCAN", "starting_structure": "a calculated one from the Materials Project"}, "values": {"r²SCAN_gap_without_the_coupling_eV": 3.26, "r²SCAN_gap_with_the_coupling_eV": 3.01, "valence_top_at": "near k = (0.39, 0, 0.33)", "conduction_bottom_at": "near k = (0.42, 0.13, −0.54)", "valence_spin_splitting_meV": 0, "valence_spin_splitting_coefficient_α_eV_Å": 0, "conduction_spin_splitting_meV": 0, "conduction_spin_splitting_coefficient_α_eV_Å": 0}, "ground_state": {"method": "r²SCAN", "program": "dft", "energy_above_hull_meV_per_atom": 0, "magnetic_order": "none"}, "notes_on_the_results": {"notes": ["Without the coupling, neither edge is a threefold level that lies clear of the other bands, so no split-off energy is given.", "The remaining notes are on the crystal's structure and ground state.", "The ground state's band edges weren't searched for again with spin–orbit coupling, so its gap with that may be too wide.", "Without spin–orbit coupling, a wide gap in r²SCAN of an oxide of Bi is typically within about 10% of the measured edge of absorption."]}, "run_times": {"this_property": ["r²SCAN+SOC single point with band energies (46 atoms, 24 k-points, with a search for the band edges over many further k-points): 1.9 min on 16 vCPUs (AMD EPYC)."]}}